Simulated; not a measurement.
{"formula": "LaFeO2(O2)", "space_group": "P-1", "property": "band gap and magnetic moments under pressure", "method": {"name": "r²SCAN+U (U = 2.5 eV on Fe), from cells of slightly less and more volume with the shape and atoms relaxed, at 0 K", "program": "dft", "known_error": "In our tests of r²SCAN on nine mostly stiff crystals without moments, the gap's dE/d ln V was on average 1.0 eV from the measured one and its dE/dP 7 meV per GPa, though a soft crystal's error per GPa can be many times that, and those tests say nothing of a magnet's slopes."}, "notes": ["The remaining notes are on the crystal's structure and ground state.", "In our tests on oxides, the gap in r²SCAN with a U missed measured ones by 0.5 eV on average, and was about as often too wide as too narrow.", "r²SCAN+U can choose the wrong magnetic order, or give one to a crystal that really has none."], "caution": "The crystal's structure or ground state is in some doubt; see the notes after the results.", "structure": {"cell": {"a": 3.875, "b": 4.012, "c": 5.809, "alpha": 73.46, "beta": 76.09, "gamma": 65.32}, "sites": [["La", "1a", 0, 0, 0], ["Fe", "1h", 0.5, 0.5, 0.5], ["O", "2i", 0.0115, 0.1627, 0.5276], ["O", "2i", 0.3793, 0.3915, 0.8301]], "relaxed_in": "r²SCAN+U (U = 2.5 eV on Fe)", "starting_structure": "a calculated one from the Alexandria database"}, "values": {"gap_slope_with_pressure_meV_per_GPa": 26.5, "gap_slope_with_log_volume_eV": -2.93, "least_direct_gap_slope_with_log_volume_eV": -2.84, "log_moment_slope_with_log_volume": 0.21, "hydrostatic_bulk_modulus_GPa": 111}, "ground_state": {"method": "r²SCAN+U", "program": "dft", "energy_above_hull_meV_per_atom": 234, "band_gap_eV": 2.0, "magnetic_order": "antiferromagnetic"}, "notes_on_the_results": {"notes": ["With 2% less and more volume (steps of 0.02 in ln V), and the shape and atoms relaxed, in the same magnetic order, the pressure changes by +2.30 and −2.13 GPa, which is a bulk modulus of 111 GPa. Each 1% of volume changes a by 0.39%, b by 0.35% and c by 0.35%, and the angles too.", "The r²SCAN+U gap changes by +59 meV when squeezed and by −58 meV when stretched, so dE/d ln V is −2.93 eV and dE/dP is 26.5 meV per GPa.", "The least direct gap changes by +57 meV when squeezed and by −57 meV when stretched, so its dE/d ln V is −2.84 eV and its dE/dP is 25.6 meV per GPa.", "The integral of the spin density's size, which is 0.55 μB per atom, changes by −0.42% when squeezed and by +0.43% when stretched, so d ln m/d ln V is 0.21.", "The remaining notes are on the crystal's structure and ground state.", "Started from a learned potential's guess instead, DFT relaxes the crystal into another form, with space group C2/m and 12.84 Å³ per atom, which is 32 meV per atom lower, and which the energy above the hull doesn't count."]}, "run_times": {"this_property": ["r²SCAN+U relaxation in a fixed cell, 11 runs (12 atoms, 270 k-points, spin-polarised): from 23 s (2 steps) to 64 s (4 steps) on 16 vCPUs, summing to 7.7 min.", "r²SCAN+U single point with band energies, 3 runs (12 atoms, 270 k-points, bands at 71 k-points, spin-polarised): 19 to 23 s each on 16 vCPUs (AMD EPYC), summing to 61 s.", "Together these used 2.3 vCPU-hours."]}}